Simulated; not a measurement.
{"material": "GaN with Sc on 16.7% of the cation sites, with the dopants filling whole columns along c, stress-free", "series": ["GaN with 8 Sc on cation sites, in a cell of 48 formula units, stress-free: the dopants' arrangement changes", "GaN with n Sc on cation sites, in a cell of 48 formula units, with the dopants filling whole columns along c, stress-free: the number n changes"], "method": "Plane-wave PAW DFT in our DFT code, with static nuclei, in a neutral periodic cell of 48 formula units, Ga40Sc8N48. Structures were searched with the learned potential PET-MAD, which also proposed the steps, and relaxed on r²SCAN+rVV10's forces at the k-point (¼, ¼, ¼). Values in r²SCAN, PBEsol and LDA are each relaxed again in that functional, on its own lattice, and HSE06's are single points on the r²SCAN+rVV10 structures. Energies, gaps and charges are taken on four k-points that include Γ, after a search for lower electronic states, which also tries spin in the main method, and in the others if the gap is narrow. A gap is between the last filled and the first empty level there, a defect's included. The smooth cutoff is centred at 570 eV, or 510 eV in HSE06. The cell's size and c/a are free, and it keeps its hexagonal or cubic shape. Coordinations are Hoppe's effective ones, with their weighted bond lengths. The layered structure is the wurtzite's own cell, relaxed with each column's mean buckling held at zero, so it needn't be a minimum. Rock salt and zinc blende have a quasi-random arrangement of their own. Two cells' levels are lined up by the mean electrostatic potential at their N atoms. There is no vibrational, surface or interface energy.", "known_errors": ["The checks against measurements give mean differences, for r²SCAN+rVV10 unless another method is named. Our marks were set beforehand. A value's is in brackets, and changes between compositions or stresses have to be within 50% of their size, with 80% going the right way.", "The lattice constant a, against AlScN and GaScN films: 0.8% off on 13 values (mark 1%); the changes are 31% off; 9 of 9 go the right way. This met our marks.", "The ratio c/a, against AlScN, AlBN, GaScN and ZnMgO films: 0.9% off on 20 values (mark 1.5%); the changes are 33% off; 12 of 12 go the right way. This met our marks.", "The HSE06 gap, against AlScN, AlBN, AlYN and ZnMgO films: 12% off on 13 values (mark 10%); the changes are 39% off; 7 of 8 go the right way. This missed our marks.", "The dopant's share past which rock salt is lower than wurtzite, against where it first appears in films: 33% off on 4 values (mark 25%). This missed our marks. It's 49% against 35 to 40% in AlScN, 37% against 58% in ZnMgO, and 19% against 30% in AlCrN.", "Other dopants weren't checked, nor the effects of vacancies or strain.", "VASP's r²SCAN+rVV10 differs by 1% on 7 energies (of 339 meV per formula unit on average).", "In undoped crystals, on 33 energies (of 350 meV per formula unit on average), the differences from the RPA are 3% for r²SCAN+rVV10, 5% for r²SCAN, 9% for PBEsol, 6% for LDA and 4% for HSE06.", "A doped cell's stress-free phases are searched twice, the second time harder. So a lower form may remain.", "Another quasi-random arrangement of the dopants changed 36 energies between phases by 5% on average, and 27 meV per formula unit at most."], "energy_over_the_wurtzite_phase_meV_per_formula_unit": {"layered hexagonal (held flat)": {"r²SCAN+rVV10": 344.0, "r²SCAN": 353.6, "PBEsol": 322.1, "LDA": 330.9, "HSE06": 350.1, "methods_agree_on_the_sign": "yes"}, "rock salt": {"r²SCAN+rVV10": 610.6, "r²SCAN": 666.8, "PBEsol": 580.9, "LDA": 585.2, "HSE06": 675.5, "methods_agree_on_the_sign": "yes"}, "zinc blende": {"r²SCAN+rVV10": 45.1, "r²SCAN": 45.1, "PBEsol": 39.6, "LDA": 39.6, "HSE06": 49.9, "methods_agree_on_the_sign": "yes"}}, "lowest_of_these": {"r²SCAN+rVV10": "wurtzite", "r²SCAN": "wurtzite", "PBEsol": "wurtzite", "LDA": "wurtzite", "HSE06": "wurtzite"}, "changes": {"from": "GaN with Sc on 16.7% of the cation sites, stress-free", "the wurtzite phase's own energy, in meV per formula unit": {"r²SCAN+rVV10": -10.8, "r²SCAN": -10.7, "PBEsol": -9.4, "LDA": -9.9, "HSE06": -10.4, "methods_agree_on_the_sign": "yes"}, "the layered hexagonal (held flat) phase's energy over the wurtzite phase's, in meV per formula unit": {"r²SCAN+rVV10": 8.1, "r²SCAN": 8.3, "PBEsol": 6.8, "LDA": 7.4, "HSE06": 8.1, "methods_agree_on_the_sign": "yes"}, "the rock salt phase's energy over the wurtzite phase's, in meV per formula unit": {"r²SCAN+rVV10": 10.8, "r²SCAN": 10.7, "PBEsol": 9.4, "LDA": 9.9, "HSE06": 10.4, "methods_agree_on_the_sign": "yes"}, "the zinc blende phase's energy over the wurtzite phase's, in meV per formula unit": {"r²SCAN+rVV10": 10.8, "r²SCAN": 10.7, "PBEsol": 9.4, "LDA": 10.0, "HSE06": 10.4, "methods_agree_on_the_sign": "yes"}, "the wurtzite phase's gap, in eV": {"r²SCAN+rVV10": 0.05, "r²SCAN": 0.05, "PBEsol": 0.05, "LDA": 0.05, "HSE06": 0.05, "methods_agree_on_the_sign": "yes"}, "the wurtzite phase's last filled and first empty levels, in eV": {"HSE06": [0.0, 0.06]}}, "phases": {"wurtzite": {"search": "PET-MAD relaxed 51 starts, of which 51 kept this phase, and r²SCAN+rVV10 refined 2.", "r²SCAN+rVV10": {"a_A": 3.237, "c_A": 5.187, "c_over_a": 1.602, "mean_u": 0.3811, "least_and_most_buckling_of_a_column_A": [0.48, 0.66], "volume_per_cation_site_A3": 23.53, "by_element": {"Ga": {"coordination": 4.0, "bond_A": 1.949, "bader_charge_e": 1.66}, "Sc": {"coordination": 4.0, "bond_A": 2.08, "bader_charge_e": 1.9}, "N": {"coordination": 3.9, "bond_A": 1.965, "bader_charge_e": -1.7}}}, "r²SCAN": {"a_A": 3.244, "c_A": 5.199}, "PBEsol": {"a_A": 3.24, "c_A": 5.194}, "LDA": {"a_A": 3.21, "c_A": 5.147}, "gap_eV": {"r²SCAN+rVV10": 2.76, "r²SCAN": 2.76, "PBEsol": 2.31, "LDA": 2.54, "HSE06": 3.61}}, "layered hexagonal (held flat)": {"r²SCAN+rVV10": {"a_A": 3.379, "c_A": 4.596, "c_over_a": 1.36, "mean_u": 0.5, "least_and_most_buckling_of_a_column_A": [0.0, 0.0], "volume_per_cation_site_A3": 22.72, "by_element": {"Ga": {"coordination": 3.8, "bond_A": 1.972, "bader_charge_e": 1.69}, "Sc": {"coordination": 4.5, "bond_A": 2.115, "bader_charge_e": 1.91}, "N": {"coordination": 3.9, "bond_A": 1.992, "bader_charge_e": -1.73}}}, "r²SCAN": {"a_A": 3.382, "c_A": 4.623}, "PBEsol": {"a_A": 3.383, "c_A": 4.601}, "LDA": {"a_A": 3.354, "c_A": 4.554}, "gap_eV": {"r²SCAN+rVV10": 1.99, "r²SCAN": 1.97, "PBEsol": 1.53, "LDA": 1.77, "HSE06": 2.78}, "last_filled_and_first_empty_levels'_shifts_from_the_wurtzite_phase_eV": {"HSE06": [0.74, -0.09]}}, "rock salt": {"search": "PET-MAD relaxed 51 starts, of which 51 kept this phase, and r²SCAN+rVV10 refined 2.", "r²SCAN+rVV10": {"a_A": 4.263, "volume_per_cation_site_A3": 19.37, "by_element": {"Ga": {"coordination": 5.9, "bond_A": 2.117, "bader_charge_e": 1.73}, "Sc": {"coordination": 6.0, "bond_A": 2.187, "bader_charge_e": 1.93}, "N": {"coordination": 5.9, "bond_A": 2.127, "bader_charge_e": -1.76}}}, "r²SCAN": {"a_A": 4.272}, "PBEsol": {"a_A": 4.269}, "LDA": {"a_A": 4.231}, "gap_eV": {"r²SCAN+rVV10": 1.79, "r²SCAN": 1.76, "PBEsol": 1.22, "LDA": 1.28, "HSE06": 2.52}, "last_filled_and_first_empty_levels'_shifts_from_the_wurtzite_phase_eV": {"HSE06": [0.5, -0.6]}}, "zinc blende": {"search": "PET-MAD relaxed 51 starts, of which 51 kept this phase, and r²SCAN+rVV10 refined 2.", "r²SCAN+rVV10": {"a_A": 4.552, "volume_per_cation_site_A3": 23.58, "by_element": {"Ga": {"coordination": 4.0, "bond_A": 1.953, "bader_charge_e": 1.64}, "Sc": {"coordination": 4.0, "bond_A": 2.065, "bader_charge_e": 1.88}, "N": {"coordination": 3.9, "bond_A": 1.967, "bader_charge_e": -1.68}}}, "r²SCAN": {"a_A": 4.562}, "PBEsol": {"a_A": 4.556}, "LDA": {"a_A": 4.515}, "gap_eV": {"r²SCAN+rVV10": 2.64, "r²SCAN": 2.63, "PBEsol": 2.19, "LDA": 2.41, "HSE06": 3.48}, "last_filled_and_first_empty_levels'_shifts_from_the_wurtzite_phase_eV": {"HSE06": [-0.08, -0.22]}}}, "r²SCAN+rVV10_structure_of_the_wurtzite_phase": {"cell_A": [[9.711, 0.0, 0.0], [0.0, 11.213, 0.0], [0.0, 0.0, 10.373]], "fractional_positions": {"Ga": "0.9963 0.0008 0.0007; 0.1626 0.2511 0.0000; 0.0011 0.1669 0.2506; 0.1612 0.4166 0.2510; 0.9963 0.0008 0.5007; 0.1626 0.2511 0.5000; 0.0011 0.1669 0.7506; 0.1612 0.4166 0.7510; 0.9952 0.4991 0.0009; 0.1608 0.7519 0.0005; 0.0019 0.6660 0.2503; 0.1609 0.9157 0.2510; 0.9952 0.4991 0.5009; 0.1608 0.7519 0.5005; 0.0019 0.6660 0.7503; 0.1609 0.9157 0.7510; 0.5040 0.2456 0.0004; 0.3306 0.1665 0.2505; 0.5040 0.2456 0.5004; 0.3306 0.1665 0.7505; 0.5004 0.7535 0.0004; 0.3281 0.6743 0.2505; 0.5013 0.9187 0.2503; 0.5004 0.7535 0.5004; 0.3281 0.6743 0.7505; 0.5013 0.9187 0.7503; 0.6718 0.9988 0.0002; 0.8341 0.2486 0.0004; 0.6703 0.1612 0.2500; 0.8383 0.4125 0.2513; 0.6718 0.9988 0.5002; 0.8341 0.2486 0.5004; 0.6703 0.1612 0.7500; 0.8383 0.4124 0.7513; 0.6730 0.4977 0.0022; 0.8373 0.7519 0.0009; 0.8378 0.9189 0.2506; 0.6730 0.4977 0.5022; 0.8373 0.7519 0.5009; 0.8378 0.9189 0.7506", "Sc": "0.3322 0.0000 0.9965; 0.5026 0.4101 0.2473; 0.3322 0.0000 0.4965; 0.5026 0.4101 0.7473; 0.3288 0.5038 0.9967; 0.3288 0.5038 0.4967; 0.6693 0.6697 0.2469; 0.6693 0.6697 0.7469", "N": "0.0004 0.0033 0.1889; 0.1660 0.2510 0.1889; 0.9991 0.1655 0.4393; 0.1537 0.4133 0.4382; 0.0004 0.0033 0.6889; 0.1660 0.2510 0.6889; 0.9991 0.1655 0.9393; 0.1537 0.4133 0.9382; 0.9988 0.5002 0.1893; 0.1627 0.7517 0.1886; 0.9988 0.6640 0.4391; 0.1538 0.9139 0.4383; 0.9988 0.5002 0.6893; 0.1627 0.7517 0.6886; 0.9988 0.6640 0.9391; 0.1538 0.9139 0.9383; 0.3298 0.9991 0.2005; 0.5018 0.2340 0.1872; 0.3317 0.1773 0.4378; 0.5080 0.4130 0.4506; 0.3298 0.9991 0.7005; 0.5018 0.2340 0.6872; 0.3317 0.1773 0.9378; 0.5080 0.4130 0.9506; 0.3257 0.5055 0.2002; 0.4904 0.7560 0.1874; 0.3311 0.6809 0.4379; 0.5117 0.9155 0.4375; 0.3257 0.5055 0.7002; 0.4904 0.7560 0.6874; 0.3311 0.6808 0.9379; 0.5117 0.9155 0.9375; 0.6702 0.9969 0.1888; 0.8349 0.2473 0.1895; 0.6700 0.1640 0.4388; 0.8343 0.4136 0.4394; 0.6702 0.9969 0.6887; 0.8349 0.2473 0.6895; 0.6700 0.1640 0.9388; 0.8343 0.4136 0.9394; 0.6785 0.4949 0.1892; 0.8458 0.7567 0.1881; 0.6682 0.6662 0.4509; 0.8346 0.9165 0.4388; 0.6785 0.4949 0.6892; 0.8458 0.7567 0.6881; 0.6682 0.6662 0.9509; 0.8347 0.9165 0.9388"}}, "run_times": ["one phase's search with PET-MAD, and its r²SCAN+rVV10 relaxations in our DFT code, 4 runs (96 atoms): 120 to 187 s each on 8 vCPUs (AMD EPYC).", "one phase's search with PET-MAD, and its r²SCAN+rVV10 relaxations in our DFT code, 2 runs (96 atoms): 106 to 146 s each on 4 vCPUs (AMD EPYC).", "one route's r²SCAN+rVV10 relaxations and elastic bands in our DFT code, with starts and steps from PET-MAD (96 atoms): 514 s on 8 vCPUs (AMD EPYC).", "r²SCAN+rVV10 single points in our DFT code, with a search for lower electronic states and Bader charges (96 atoms): 1,470 s on 8 vCPUs (Intel Xeon).", "the phases, bands and saddle relaxed again in r²SCAN, in our DFT code, with steps from PET-MAD (96 atoms): 853 s on 8 vCPUs (Intel Xeon).", "r²SCAN single points in our DFT code, with a search for lower electronic states (96 atoms): 1,197 s on 8 vCPUs (Intel Xeon).", "the phases, bands and saddle relaxed again in PBEsol, in our DFT code, with steps from PET-MAD (96 atoms): 480 s on 8 vCPUs (Intel Xeon).", "PBEsol single points in our DFT code, with a search for lower electronic states (96 atoms): 195 s on 8 vCPUs (Intel Xeon).", "the phases, bands and saddle relaxed again in LDA, in our DFT code, with steps from PET-MAD (96 atoms): 655 s on 8 vCPUs (Intel Xeon).", "LDA single points in our DFT code, with a search for lower electronic states (96 atoms): 104 s on 8 vCPUs (AMD EPYC).", "HSE06 single points in our DFT code, with a search for lower electronic states (96 atoms): 2,152 s on 16 vCPUs (Intel Xeon)."]}